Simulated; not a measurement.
{"material": "amorphous SiO₂/largely crystalline HfO₂ with an oxide layer of 50% Ba and 50% Te", "family": "dipole layers between amorphous silica and largely crystalline hafnia", "design": {"dopant": "Te", "codopant": "Ba", "share": 50}, "added_cations_1e14_per_cm2": {"Ba": 3.63, "Te": 3.63}, "method": "Learned potentials made this structure. NEP89 quenched the two films, and PET-MAD relaxed them, and then, with every mass set to 25 u, melted the middle of the stack at 5000 K, held it at 3200 K for 4.5 ps, cooled it to 1400 K in 9 ps and then to 100 K, and relaxed it. r²SCAN at 500 eV (PAW, Γ point, dipole correction) then relaxed it for up to 12 steps, towards 0.12 eV/Å. Atoms tagged 0 stayed where the potentials put them, and those tagged 2 moved as one body. The undoped stacks' and crystalline oxides' values were calculated beforehand in the DFT code, with the same PAW files. A threshold shift is the vacuum step of a blank, which is the same stack with a layer of HfO₂, less this stack's.", "check_against_measurements": "This method missed its check: for six elements, differences between mean shifts were 0.32 V off, where 0.25 was allowed and predicting no change gives 0.44. That supports a large change's direction, and not its size. The other quantities are unchecked. No measured shift was compared for Ba. No measured shift was compared for Te.", "limits": "There is no silicon channel, gate metal or fixed charge, and the layer was put at the interface by hand. The potentials have no explicit long-range electrostatics. PET-MAD's energies favour large dipoles more than r²SCAN's do, so it probably exaggerates differences between layers. The slab's free faces can set its gap. The melt's height is fixed by an assumed volume for each oxide, which the added thickness mostly repeats.", "note": "This is one small glass. Its step scatters from glass to glass by 0.6 to 1.2 V, depending on the layer, so only the mean of many is a prediction. A state's shares are as the DFT code divides it among the atoms, and another division would give other shares.", "zero_of_the_shifts": "The blank only adds HfO₂ to HfO₂, which should shift nothing, yet its vacuum step lies 0.26 ± 0.05 V from that of the stack with no layer, for an unknown cause. So the zero of these shifts is unsure by about that much, and those from the blank were mostly more negative than the measured ones.", "threshold_shift_of_all_cells_V": {"mean": -1.042, "standard_error": 0.08, "cells": 127, "mean_from_the_stack_with_no_layer": -0.766}, "r2SCAN": {"vacuum_step_hafnia_less_silica_eV": -0.461, "slab_gap_eV": 3.426, "highest_filled_state_shares": {"O": 0.95, "Si": 0.0, "Hf": 0.04, "Te": 0.0, "Ba": 0.0}, "lowest_empty_state_shares": {"O": 0.45, "Si": 0.02, "Hf": 0.03, "Te": 0.48, "Ba": 0.02}, "threshold_shift_V": -1.179, "largest_force_left_eV_per_angstrom": 0.101, "dopants": {"Ba": {"effective_coordination_number": 5.05, "oxygen_bond_angstrom": 2.69, "share_of_its_oxygens_on_Si": 0.26, "share_of_its_oxygens_on_Hf": 0.63}, "Te": {"effective_coordination_number": 2.92, "oxygen_bond_angstrom": 1.895, "share_of_its_oxygens_on_Si": 0.17, "share_of_its_oxygens_on_Hf": 0.67}}, "Si_O_Si_bridges": 44, "oxygens_on_one_Si": 8, "O_O_bonds": 0}, "HSE06_on_that_structure": {"vacuum_step_hafnia_less_silica_eV": -0.556, "slab_gap_eV": 4.486}, "structure_from_the_learned_potentials": {"cell_angstrom": [10.5, 10.5, 30.0], "elements": "O O Si O Si O Si O O O O Si O Si O O Si O O O O O O Si O O O O Si O O O Si Si Si O O Si O O Si O Si O O Si Si O O Si O Si Si O Si Si O O O O O O O O O O O Si O O Si Si O O Hf Hf O O O Hf Hf O O O O Hf Hf O Hf O Hf Hf O O O O O O O Hf Hf O O O O O O O O O Hf Hf O O O Hf Hf O O Hf O Hf O O O O Hf O Hf Hf O Hf Hf O O O O O Hf O Hf O O O Te Te O Ba O Te O O O O Ba Te O Ba O O O O O Ba", "tags": "00001100111011010101000000110000100001011011001110101111010001100100101011122122111212212221211121221111211112211212122221222111222112221212122111111111111111111111", "positions_angstrom": [[2.664, 7.051, 7.593], [5.564, 3.476, 8.065], [6.219, 0.589, 7.094], [2.446, 10.055, 9.004], [4.305, 3.683, 12.046], [6.118, 9.37, 9.726], [6.163, 3.412, 6.564], [1.375, 8.033, 5.56], [8.293, 0.066, 10.495], [6.71, 6.816, 10.173], [9.862, 9.738, 12.507], [8.824, 4.387, 7.382], [5.244, 4.673, 12.86], [5.854, 1.373, 12.349], [7.292, 1.156, 8.206], [0.996, 5.583, 10.79], [5.41, 6.345, 6.07], [4.154, 7.332, 9.798], [6.736, 7.254, 5.761], [0.259, 0.087, 10.149], [0.376, 8.959, 7.812], [8.032, 5.595, 8.062], [9.531, 3.603, 8.622], [0.558, 3.048, 8.644], [3.46, 4.846, 8.643], [6.916, 9.828, 6.36], [4.41, 2.114, 12.587], [6.016, 1.219, 10.719], [0.179, 8.973, 6.213], [4.008, 6.889, 5.376], [3.392, 2.081, 8.665], [5.607, 4.732, 5.747], [1.3, 4.129, 11.406], [7.649, 8.38, 6.552], [3.836, 6.4, 8.52], [9.908, 4.815, 6.241], [5.872, 1.86, 6.097], [9.66, 0.272, 11.326], [5.21, 6.528, 7.669], [0.975, 8.123, 10.263], [10.265, 2.456, 13.412], [7.77, 8.082, 8.162], [5.542, 7.981, 10.367], [9.272, 6.736, 10.022], [9.162, 8.438, 5.914], [3.307, 0.58, 8.042], [7.956, 6.813, 9.112], [9.654, 1.717, 12.085], [0.311, 3.806, 12.654], [0.934, 4.253, 6.136], [2.739, 4.071, 12.093], [4.21, 3.451, 8.928], [6.925, 0.326, 9.723], [5.178, 8.208, 11.925], [0.979, 9.421, 9.276], [6.035, 8.814, 13.159], [0.987, 2.714, 5.514], [4.713, 3.608, 10.462], [1.383, 4.032, 7.665], [1.86, 5.415, 5.503], [4.829, 0.07, 7.79], [1.119, 3.078, 10.162], [6.993, 2.266, 12.999], [2.594, 0.757, 6.587], [7.766, 3.491, 6.582], [0.519, 5.628, 15.843], [0.278, 0.039, 5.707], [2.464, 6.873, 5.973], [6.408, 7.303, 17.129], [0.528, 1.597, 7.896], [0.109, 6.93, 10.942], [1.073, 1.298, 6.366], [4.768, 5.286, 18.861], [9.966, 5.006, 18.619], [9.003, 5.406, 20.37], [2.498, 8.735, 24.203], [1.028, 8.738, 22.809], [4.82, 1.653, 18.888], [8.999, 8.746, 22.602], [2.5, 1.733, 24.202], [9.26, 8.716, 20.454], [10.267, 10.498, 20.984], [5.041, 6.865, 20.992], [1.352, 10.486, 24.624], [8.491, 9.838, 15.263], [2.499, 5.231, 24.2], [10.416, 3.484, 23.087], [2.228, 3.479, 20.852], [7.753, 5.236, 24.187], [3.797, 6.983, 24.573], [5.162, 6.985, 23.097], [3.498, 1.778, 20.511], [3.796, 10.484, 24.578], [5.871, 3.48, 16.998], [2.384, 0.032, 20.729], [2.675, 9.263, 18.612], [8.999, 1.735, 22.605], [0.656, 3.206, 17.045], [1.031, 5.233, 22.804], [5.16, 10.485, 23.1], [3.383, 5.223, 20.431], [7.819, 10.202, 20.269], [4.95, 0.082, 20.96], [2.581, 7.062, 20.312], [3.745, 8.739, 22.617], [3.936, 6.357, 16.091], [10.193, 6.942, 20.984], [4.845, 3.469, 20.852], [6.838, 10.132, 17.34], [6.274, 8.736, 22.804], [5.163, 3.484, 23.097], [0.906, 3.384, 19.232], [9.883, 3.52, 20.839], [6.277, 1.733, 22.81], [9.291, 3.047, 14.558], [10.418, 6.985, 23.086], [3.569, 8.816, 20.398], [9.05, 6.988, 24.555], [6.606, 10.483, 24.622], [7.752, 8.736, 24.189], [9.002, 5.237, 22.602], [6.061, 6.809, 19.292], [1.352, 3.485, 24.624], [9.048, 10.488, 24.565], [3.748, 1.732, 22.616], [10.176, 1.645, 19.01], [1.171, 0.057, 19.023], [10.363, 8.968, 18.846], [7.754, 1.734, 24.193], [10.414, 10.488, 23.09], [3.797, 3.48, 24.573], [6.137, 0.114, 19.224], [8.915, 1.532, 20.485], [6.277, 5.236, 22.803], [6.607, 3.488, 24.618], [1.355, 6.982, 24.618], [5.296, 8.718, 19.202], [9.047, 3.487, 24.558], [9.37, 8.343, 13.796], [3.748, 5.231, 22.616], [5.929, 3.465, 18.948], [1.03, 1.736, 22.808], [6.608, 6.987, 24.616], [7.323, 2.031, 19.382], [9.833, 4.414, 16.518], [5.651, 6.569, 15.481], [2.232, 4.829, 18.714], [7.648, 4.629, 12.295], [0.949, 0.279, 16.848], [1.614, 10.473, 15.168], [2.236, 1.873, 18.854], [8.475, 7.291, 15.43], [10.11, 7.003, 12.474], [5.831, 10.432, 13.168], [1.533, 7.166, 17.769], [8.142, 8.721, 16.761], [7.958, 7.297, 19.781], [7.207, 1.699, 15.531], [0.66, 8.908, 14.83], [5.4, 8.292, 14.611], [7.202, 4.918, 19.679], [7.518, 8.264, 12.997], [0.89, 1.468, 14.127], [3.25, 3.854, 16.52]]}, "structure_after_r2SCAN": {"cell_angstrom": [10.5, 10.5, 30.0], "elements": "O O Si O Si O Si O O O O Si O Si O O Si O O O O O O Si O O O O Si O O O Si Si Si O O Si O O Si O Si O O Si Si O O Si O Si Si O Si Si O O O O O O O O O O O Si O O Si Si O O Hf Hf O O O Hf Hf O O O O Hf Hf O Hf O Hf Hf O O O O O O O Hf Hf O O O O O O O O O Hf Hf O O O Hf Hf O O Hf O Hf O O O O Hf O Hf Hf O Hf Hf O O O O O Hf O Hf O O O Te Te O Ba O Te O O O O Ba Te O Ba O O O O O Ba", "tags": "00001100111011010101000000110000100001011011001110101111010001100100101011122122111212212221211121221111211112211212122221222111222112221212122111111111111111111111", "positions_angstrom": [[2.664, 7.051, 7.593], [5.564, 3.476, 8.065], [6.219, 0.589, 7.094], [2.446, 10.055, 9.004], [4.34, 3.757, 12.02], [6.124, 9.339, 9.64], [6.163, 3.412, 6.564], [1.375, 8.033, 5.56], [8.209, 0.09, 10.523], [6.72, 6.809, 10.162], [9.942, 9.843, 12.425], [8.824, 4.387, 7.382], [5.273, 4.747, 12.83], [5.821, 1.428, 12.215], [7.292, 1.156, 8.206], [1.065, 5.634, 10.652], [5.41, 6.345, 6.07], [4.155, 7.325, 9.795], [6.736, 7.254, 5.761], [0.177, 0.122, 10.027], [0.376, 8.959, 7.812], [8.032, 5.595, 8.062], [9.531, 3.603, 8.622], [0.558, 3.048, 8.644], [3.46, 4.846, 8.643], [6.916, 9.828, 6.36], [4.409, 2.191, 12.575], [5.853, 1.171, 10.597], [0.179, 8.973, 6.213], [4.008, 6.889, 5.376], [3.392, 2.081, 8.665], [5.607, 4.732, 5.747], [1.358, 4.204, 11.322], [7.649, 8.38, 6.552], [3.836, 6.4, 8.52], [9.908, 4.815, 6.241], [5.872, 1.86, 6.097], [9.628, 0.332, 11.236], [5.21, 6.528, 7.669], [0.99, 8.179, 10.257], [10.274, 2.529, 13.207], [7.77, 8.082, 8.162], [5.55, 7.983, 10.33], [9.305, 6.746, 9.961], [9.162, 8.438, 5.914], [3.307, 0.58, 8.042], [7.963, 6.815, 9.103], [9.644, 1.823, 11.877], [0.325, 3.909, 12.523], [0.934, 4.253, 6.136], [2.778, 4.172, 12.044], [4.21, 3.451, 8.928], [6.878, 0.314, 9.688], [5.193, 8.274, 11.867], [0.97, 9.449, 9.254], [6.09, 8.908, 13.059], [0.987, 2.714, 5.514], [4.746, 3.636, 10.445], [1.383, 4.032, 7.665], [1.86, 5.415, 5.503], [4.829, 0.07, 7.79], [1.181, 3.096, 10.13], [7.011, 2.345, 12.711], [2.594, 0.757, 6.587], [7.766, 3.491, 6.582], [0.299, 5.804, 15.354], [0.278, 0.039, 5.707], [2.464, 6.873, 5.973], [6.329, 7.236, 16.828], [0.528, 1.597, 7.896], [0.145, 6.946, 10.867], [1.073, 1.298, 6.366], [4.783, 5.349, 18.423], [9.992, 5.14, 18.174], [9.016, 5.506, 19.929], [2.496, 8.824, 23.716], [1.026, 8.828, 22.323], [4.824, 1.761, 18.384], [8.997, 8.836, 22.116], [2.498, 1.823, 23.716], [9.299, 8.797, 19.967], [10.282, 10.586, 20.489], [4.985, 6.944, 20.532], [1.351, 10.576, 24.137], [8.715, 9.933, 15.118], [2.497, 5.321, 23.714], [10.414, 3.574, 22.601], [2.227, 3.567, 20.381], [7.751, 5.326, 23.7], [3.795, 7.073, 24.086], [5.16, 7.075, 22.611], [3.504, 1.873, 20.032], [3.794, 10.574, 24.091], [5.92, 3.63, 16.53], [2.401, 0.116, 20.248], [2.713, 9.343, 18.128], [8.997, 1.825, 22.118], [0.633, 3.385, 16.572], [1.029, 5.323, 22.318], [5.158, 10.575, 22.613], [3.383, 5.317, 19.955], [7.853, 10.281, 19.731], [4.957, 0.203, 20.482], [2.562, 7.144, 19.808], [3.743, 8.829, 22.13], [3.919, 6.289, 15.637], [10.223, 7.039, 20.509], [4.861, 3.544, 20.381], [6.729, 10.17, 16.865], [6.272, 8.826, 22.317], [5.161, 3.574, 22.61], [0.919, 3.48, 18.761], [9.895, 3.599, 20.354], [6.275, 1.823, 22.324], [9.254, 3.104, 14.309], [10.416, 7.075, 22.599], [3.575, 8.876, 19.915], [9.048, 7.078, 24.069], [6.604, 10.573, 24.135], [7.75, 8.826, 23.702], [9.0, 5.327, 22.116], [6.084, 6.857, 18.88], [1.35, 3.575, 24.137], [9.046, 10.578, 24.079], [3.747, 1.822, 22.13], [10.189, 1.727, 18.512], [1.207, 0.138, 18.549], [10.394, 9.046, 18.341], [7.752, 1.824, 23.706], [10.412, 10.578, 22.603], [3.795, 3.57, 24.086], [6.121, 0.207, 18.783], [8.934, 1.615, 19.984], [6.275, 5.326, 22.316], [6.605, 3.578, 24.132], [1.353, 7.072, 24.132], [5.335, 8.793, 18.803], [9.045, 3.576, 24.072], [9.443, 8.392, 13.664], [3.746, 5.321, 22.13], [5.948, 3.561, 18.488], [1.028, 1.826, 22.321], [6.606, 7.077, 24.13], [7.34, 2.103, 18.868], [9.748, 4.554, 16.155], [5.669, 6.53, 15.178], [2.264, 4.894, 18.223], [7.72, 4.711, 12.23], [1.106, 0.429, 16.408], [1.71, 10.51, 14.752], [2.246, 1.971, 18.379], [8.388, 7.398, 15.2], [10.13, 7.0, 12.383], [5.849, 10.525, 13.089], [1.619, 7.23, 17.213], [8.113, 8.815, 16.518], [7.976, 7.366, 19.375], [7.219, 1.748, 15.257], [0.795, 8.891, 14.6], [5.485, 8.334, 14.477], [7.227, 4.989, 19.239], [7.592, 8.445, 12.813], [0.936, 1.551, 13.832], [3.269, 3.77, 16.074]]}, "run_times": ["melt and quench of 2 cells with the learned potential PET-MAD, 64 runs (164 atoms): 2,436 to 5,922 s each on 4 vCPUs (AMD EPYC, Intel Xeon).", "r²SCAN relaxation, 127 runs (164 atoms): 134 to 1,048 s each on 16 vCPUs (AMD EPYC, Intel Xeon).", "HSE06 single point, 4 runs (164 atoms): 400 to 877 s each on 16 vCPUs (AMD EPYC, Intel Xeon)."]}